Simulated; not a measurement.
{"formula": "FeCo7", "space_group": "Im-3m", "property": "magnetocrystalline anisotropy and orbital moments", "method": {"name": "r²SCAN with spin–orbit coupling, by second variation with a local stand-in for r²SCAN's exchange–correlation kernel in the spins' response", "program": "dft", "known_error": "We haven't tested its orbital moments against measurements."}, "notes": ["Orbital moments are means over a site's atoms, within atomic spheres, in second variation, and positive where parallel to the atom's spin.", "The finest k-mesh has 512 points, with 60 empty bands and a smearing of 0.1 eV.", "An element's sites are numbered as they come in the structure.", "The remaining notes are on the crystal's structure and ground state.", "r²SCAN puts the magnetic metals Cr, Fe and Co too low in energy beside many of their compounds, so one that has been made can seem unstable, most of all where that element is among its competing phases.", "r²SCAN can give a metal moments that are too large, or that the real one lacks, and can choose the wrong order."], "structure": {"cell": {"a": 5.615}, "sites": [["Fe", "2a", 0, 0, 0], ["Co", "6b", 0, 0.5, 0.5], ["Co", "8c", 0.25, 0.25, 0.25]], "relaxed_in": "r²SCAN", "starting_structure": "a calculated one from the Alexandria database"}, "values": {"anisotropy_constant_MJ_per_m3": null, "spin_magnetisation_T": 2.14, "orbital_moments_μB": {"spins along a": {"Fe": 0.049, "Co1": 0.068, "Co2": 0.063}}}, "ground_state": {"method": "r²SCAN", "program": "dft", "energy_above_hull_meV_per_atom": 4, "magnetic_order": "ferromagnetic"}, "notes_on_the_results": {"notes": ["Spin–orbit coupling is added to the collinear state by second variation. In r²SCAN the spin moments within atomic spheres are Fe 2.99, Co1 2.05, Co2 2.02 μB.", "The crystal and its order are cubic, so to second order in the coupling no direction is favoured. The fourth-order constant that is left isn't calculated. In a metal it is usually some hundredths of a MJ/m³, but can be much more where an atom has a large orbital moment."]}, "run_times": {"this_property": ["r²SCAN single point with force-theorem magnetic anisotropy (8 atoms, 8×8×8 k-mesh, spin-polarised): 66 s on 4 vCPUs (Intel Xeon)."]}}